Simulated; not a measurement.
{"formula": "ScAl3C3", "space_group": "P6_3/mmc", "property": "point defect", "of": {"defect": "Al on C's site", "site": ["C", "4f", "1/3", "2/3", 0.0869]}, "method": {"name": "HSE06 supercell at one k-point, with the atoms held where r²SCAN left them after a search in PBEsol, and corrected for its size", "program": "VASP 6.6.1, with our DFT code for the band gap and the permittivities, and pydefect 0.10.1 for the correction", "known_error": "This sort of defect wasn't checked systematically, but donors' levels deeper than 0.1 eV were 0.3 eV from measured ones on average, and anion vacancies' 0.5 eV."}, "notes": ["The remaining notes are on the crystal's structure and ground state.", "In an intermetallic compound, boride, carbide or silicide of a transition metal, the gap in r²SCAN can be too wide as well as too narrow."], "caution": "Some of these results are doubtful; see the notes after them.", "structure": {"cell": {"a": 3.346, "c": 16.722}, "sites": [["Sc", "2a", 0, 0, 0], ["Al", "2c", "1/3", "2/3", 0.25], ["Al", "4f", "1/3", "2/3", 0.6295], ["C", "2d", "1/3", "2/3", 0.75], ["C", "4f", "1/3", "2/3", 0.0869]], "relaxed_in": "r²SCAN", "starting_structure": "a measured one from the Crystallography Open Database"}, "values": {"host_band_gap_eV": 0.74, "further_charges_may_be_stable": true}, "ground_state": {"method": "r²SCAN", "program": "our DFT code", "energy_above_hull_meV_per_atom": 0, "magnetic_order": "none"}, "notes_on_the_results": {"notes": ["Charges from +3 to −1 were calculated, in a supercell of 126 atoms whose images lie 10.0 Å apart. There, at one mean-value k-point, away from Γ, VASP relaxed 16 defect structures with PBEsol, and then, with r²SCAN, the best at each charge that the defect held. A relaxation stops, often at its first step in the second functional, once it is predicted to gain under 4 meV more in the first or 8 meV in the second, and that gain is counted. One that runs out of steps may have up to 50 meV left. The size correction (after Kumagai and Oba) uses a static permittivity of 22 to over 200 by axis. Of two sites it is on the one that is lowest at a charge of −1, by 3.96 eV in PBEsol. Its other charges were started only there, and on another site its levels may differ.", "VASP then ran HSE06 on five of the defect's structures and on the perfect cell, with the atoms held. Those are the states that were stable in r²SCAN or might become so, and the hybrid hasn't tested any other charge. The valence-band top is the perfect cell's highest level, moved by r²SCAN's step from its k-point to the true top, and the gap of 0.7 eV is HSE06's by our DFT code.", "As the Fermi level rises through the gap, the defect's charge goes from +3 to +1, then 0, then −1. (+3/+1) lies 0.38 eV above the valence-band top and 0.37 eV below the conduction-band bottom. It takes more than one electron at once, but there the charge +2 lies 0.02 eV higher, so near that a negative U isn't shown. (+1/0) lies 0.40 eV above the valence-band top and 0.34 eV below the conduction-band bottom. (0/−1) lies 0.69 eV above the valence-band top and 0.05 eV below the conduction-band bottom.", "Counting from the valence-band top, the study from r²SCAN's energies, in the same gap, has (+3/+2) at 0.33 eV; (+2/+1) at 0.36 eV; (+1/0) at 0.42 eV; (0/−1) at 0.71 eV.", "At a charge of −1, it has 4 Al at 2.38 to 2.57 Å and 3 Sc at 2.54 Å, where C had 4 Al at 2.06 to 2.73 Å and 3 Sc at 2.42 Å. At a charge of 0, with one unpaired electron and 54% of the atoms' spin on one Al, one Sc and two C, it has 4 Al at 2.40 to 2.59 Å and 3 Sc at 2.55 to 2.58 Å, where C had 4 Al at 2.06 to 2.73 Å and 3 Sc at 2.42 Å. At a charge of +1, it has 4 Al at 2.42 to 2.59 Å and 3 Sc at 2.60 Å, where C had 4 Al at 2.06 to 2.73 Å and 3 Sc at 2.42 Å. At a charge of +3, it has 4 Al at 2.43 to 2.55 Å, 2 C at 2.45 to 2.95 Å and 3 Sc at 2.88 to 3.15 Å, where C had 4 Al at 2.06 to 2.73 Å and 3 Sc at 2.42 Å, and lies 0.8 Å off the site, and one Al atom has moved 0.8 Å away from the defect's site.", "Not every starting structure settled in the search for a distortion that traps an electron at a charge of +1, so a lower state at a charge of 0 may have been missed.", "No charge more positive than +3 was calculated, though it may reach one, so a level may be missing. Only the nearest neighbours are listed, so longer bonds may be left out.", "The level (0/−1) lies so near the conduction-band bottom that the charge −1 may not be stable."]}, "run_times": {"this_property": ["Our DFT code, r²SCAN single point (14 atoms, 98 k-points): 6 s on 4 vCPUs (AMD EPYC).", "Our DFT code, HSE06 single point (14 atoms, 128 k-points): 22 s on 16 vCPUs (AMD EPYC).", "Our DFT code, r²SCAN single point with band energies (14 atoms, 162 k-points, bands at 4 k-points): 6 s on 4 vCPUs (AMD EPYC).", "Our DFT code, r²SCAN DFPT Γ-point phonons, permittivity and Born charges with their ground state (14 atoms, 128 k-points, 363-point k-mesh for the density and further k-points of its own for the field's response): 25 s on 16 vCPUs (AMD EPYC).", "Our DFT code, r²SCAN DFPT Γ-point phonons with their ground state (14 atoms, 507 k-points): 32 s on 16 vCPUs (AMD EPYC).", "pydefect, finite-size charge corrections, 22 runs: 3 to 7 s each on 4 vCPUs, summing to 1.8 min.", "Its runs, timed or not, include those on the perfect crystal, and the semilocal search for the defect's structures."]}}